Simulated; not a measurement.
{"formula": "ThOs4P12", "space_group": "Im-3", "property": "band gap", "method": {"name": "HSE06, without phonons or spin–orbit coupling, but for the values that name the coupling", "program": "dft", "known_error": "In our tests on 13 compounds of Ru, Rh or Os without moments, to which it gave under 2.3 eV, HSE06's gap was always wider than the measured one, by 0.35 eV on average."}, "notes": ["HSE06's band edges were sought on its k-mesh, at points where the ground state's bands lie at or near their edges, and where its own levels pointed to a narrower gap. So a place that symmetry doesn't fix is usually taken from those bands, and is only rough.", "The change that spin–orbit coupling makes to the gap is from HSE06 made self-consistent with it.", "Coordinates of k are in the reciprocal axes of the conventional cell."], "structure": {"cell": {"a": 8.102}, "sites": [["Th", "2a", 0, 0, 0], ["Os", "8c", 0.25, 0.25, 0.25], ["P", "24g", 0, 0.1436, 0.3551]], "relaxed_in": "r²SCAN", "starting_structure": "a calculated one from the Alexandria database"}, "values": {"band_gap_eV": 0.71, "gap_type": "indirect", "valence_top_at": "Γ", "conduction_bottom_at": "N", "least_direct_gap_eV": 1.23, "least_direct_gap_at": "near k = (0.08, 0, 0)", "band_gap_with_spin_orbit_eV": 0.73, "least_direct_gap_with_spin_orbit_eV": 1.02}, "ground_state": {"method": "r²SCAN", "program": "dft", "energy_above_hull_meV_per_atom": 0, "band_gap_eV": 0.5, "band_gap_with_spin_orbit_eV": 0.51, "magnetic_order": "none"}, "run_times": {"this_property": ["HSE06 single point with band energies, 2 runs (17 atoms): 11 s (3×3×3 k-mesh, bands at 2 k-points) and 15 s (4×4×4 k-mesh, bands at 1 k-point) on 16 vCPUs (AMD EPYC).", "HSE06+SOC single point with band energies (17 atoms, 3×3×3 k-mesh, bands at 2 k-points): 94 s on 32 vCPUs (AMD EPYC).", "Together these used 57 vCPU-minutes."]}}